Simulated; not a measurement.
{"formula": "NiAl6Ge2", "space_group": "P-62m", "property": "electric field gradients and quadrupole couplings", "method": {"name": "r²SCAN", "program": "dft", "known_error": "In our tests on 74 crystals, 83 quadrupole couplings of various elements lay typically 10% from the measured ones, and within 25% four times in five, though small ones can be far off."}, "notes": ["The gradients are for atoms at rest. Vzz is the tensor's principal value of largest size. A coupling is the size of eQVzz/h, for the isotope's tabulated quadrupole moment Q (Stone, IAEA, INDC(NDS)-0833, 2021). A site's number counts its element's sites in the structure's order."], "caution": "Some of these results are doubtful; see the notes after them.", "values": {"sites": {"Ni": {"Vzz_1e21_V_per_m2": null}, "Al1": {"Vzz_1e21_V_per_m2": -2.57, "asymmetry": 0.63, "Vzz_axis": "at right angles to c (towards a neighbouring Ni)", "isotope": "27Al", "quadrupole_coupling_size_MHz": 9.12, "highest_NQR_line_MHz": 2.57}, "Al2": {"Vzz_1e21_V_per_m2": -1.12, "asymmetry": 0.77, "Vzz_axis": "along c", "isotope": "27Al", "quadrupole_coupling_size_MHz": 3.99, "highest_NQR_line_MHz": 1.09}, "Ge": {"Vzz_1e21_V_per_m2": 1.99, "asymmetry": 0.0, "isotope": "73Ge", "quadrupole_coupling_size_MHz": 9.41, "highest_NQR_line_MHz": 1.57}}}, "structure": {"cell": {"a": 6.605, "c": 3.782}, "sites": [["Ni", "1a", 0, 0, 0], ["Al", "3f", 0.3727, 0, 0], ["Al", "3g", 0.7593, 0, 0.5], ["Ge", "2d", "1/3", "2/3", 0.5]], "relaxed_in": "r²SCAN", "starting_structure": "a calculated one from the Alexandria database"}, "ground_state": {"method": "r²SCAN", "program": "dft", "energy_above_hull_meV_per_atom": 80, "magnetic_order": "none"}, "notes_on_the_results": {"notes": ["In 10²¹ V/m², Vzz comes out as −0.16 (asymmetry 0.00) at Ni. That isn't given as a value, since it changes much with the k-points.", "By Löwdin's projections, Al1's p orbital along the axis of Vzz holds 0.73 electrons, and the two across it 0.56 each on average; Al2's p orbital along the axis of Vzz holds 0.79 electrons, and the two across it 0.67 each on average. These counts move charge from anions to cations, so they compare only between sites with like neighbours, and to about 0.03 electron. In our tests an imbalance of under 0.2 electron followed the gradient poorly.", "At Ge, a coarser mesh of k-points may change the gradient by up to a quarter, or by 0.04 × 10²¹ V/m² where it is small."]}, "run_times": {"this_property": ["r²SCAN single point with electric field gradients (9 atoms, 3,234 k-points): 13 s on 16 vCPUs (AMD EPYC).", "r²SCAN single point with electric field gradients (9 atoms, 1,700 k-points): 31 s on 4 vCPUs (AMD EPYC).", "r²SCAN single point (9 atoms, 832 k-points): 24 s on 4 vCPUs (AMD EPYC).", "Together these used 7.1 vCPU-minutes."]}}